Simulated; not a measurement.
{"formula": "TlMgPuO6", "space_group": "P4_2nm", "property": "refractive index and optical absorption", "method": {"name": "r²SCAN by independent particles, moved to HSE06's gap, without excitons, local fields, phonons or spin–orbit coupling", "program": "dft", "known_error": "We have no test on magnets, and in our tests on 54 other crystals with direct gaps over 1.2 eV, it missed the refractive index measured below the gap by 3% on average."}, "notes": ["In a magnet one shift for all transitions is crude, and those within an ion's own shell, which colour many such crystals, are missing. With Tl and Pu, spin–orbit coupling could lower the edge by anything from almost nothing to about 1.2 eV, and no value from this spectrum is corrected for that. If p, d or f levels of Tl and Pu form a band edge, spin–orbit coupling mixes them, which can brighten a weak or forbidden transition, though not one that parity forbids, and can shrink the spread between polarisations. r²SCAN misplaces the f levels of Pu, so the transitions from or to them are unreliable.", "Spin–orbit coupling, which is left out, splits a partly filled f shell, and may change the gap and this spectrum markedly.", "The onsets share the error of HSE06's gap. We have no test on such magnets, and in our tests on four magnetic dioxides of actinides HSE06 missed the measured gap by 0.3 eV on average.", "The remaining notes are on the crystal's structure and ground state.", "A partly filled 5f shell has several states in r²SCAN, and a calculation can end in one that is up to 0.1 eV per atom above the lowest, with another gap and another ranking of the magnetic orders.", "r²SCAN puts the filled 5f levels of plutonium too high and the empty ones too low, so the real gap may be much wider than r²SCAN's, as it was by 1.5 to 2 eV in our tests of three dioxides.", "With spin–orbit coupling a gap in r²SCAN is usually too narrow, so it needn't be nearer the real one than the gap without.", "r²SCAN can choose the wrong magnetic order, or give one to a crystal that really has none."], "caution": "The crystal's structure or ground state is in some doubt; see the notes after the results.", "values": {"refractive_index_at_long_wavelengths": 2.38, "electronic_permittivity": 5.68, "refractive_index_at_589_nm": 2.59, "refractive_index_at_589_nm_by_polarisation": {"across c": 2.57, "along c": 2.64}, "birefringence_at_long_wavelengths": 0.08, "birefringence_at_589_nm": 0.074, "abbe_number": null, "onset_of_direct_absorption_at_1_per_μm_eV": 2.48, "onset_above_band_gap_eV": 0.16, "onset_of_direct_absorption_at_10_per_μm_eV": 3.01, "direct_absorption_at_589_nm_per_μm": 0, "efficiency_of_an_ideal_solar_cell_0.5_μm_thick_by_direct_absorption_percent": 11.7}, "structure": {"cell": {"a": 4.902, "c": 9.741}, "sites": [["Tl", "2a", 0, 0, 0], ["Mg", "2a", 0, 0, 0.3316], ["Pu", "2a", 0, 0, 0.6661], ["O", "4c", 0.183, 0.183, 0.5053], ["O", "4c", 0.2004, 0.2004, 0.8148], ["O", "4c", 0.2114, 0.2114, 0.174]], "relaxed_in": "r²SCAN", "starting_structure": "a calculated one from the Alexandria database"}, "ground_state": {"method": "r²SCAN", "program": "dft", "energy_above_hull_meV_per_atom": 86, "magnetic_order": "antiferromagnetic"}, "notes_on_the_results": {"notes": ["Every transition is moved up by 1.13 eV, which makes the least direct gap 2.32 eV, as in HSE06. That is also its band gap.", "The transition across r²SCAN's least direct gap is forbidden or nearly so: its Kane energy 2|p|²/m is under 0.01 eV. No transition at that point up to 3.0 eV higher has a mean Kane energy of 1 eV.", "Some polarisation reaches 1 per μm at 2.46 eV, and at 2.59 eV all of them do, a spread of 0.13 eV. By axis, it is first reached at 2.46 eV across c and 2.59 eV along c.", "Up to 9 eV, the mean ε₂, smoothed by 0.1 eV, has peaks of 5.7 at 3.5 eV, 7.7 at 6.1 eV and 7.7 at 6.8 eV.", "The mean index rises by 0.2636 from 656 to 486 nm, for an Abbe number of 6.0, which doesn't count, since the crystal absorbs at or near those wavelengths.", "Sunlight (AM1.5G) offers 8.7 mA/cm² above the band gap of 2.32 eV, of which a film 500 nm thick on a mirror, with no reflection at its front, absorbs 6.3. With only the radiative loss of a perfect absorber with that gap, a film's efficiency would be 11.7%.", "The remaining notes are on the crystal's structure and ground state.", "The ground state's moments on plutonium are the spins alone, without the orbital moments that spin–orbit coupling brings. The real moments on plutonium, and their order, may be quite different, or they may vanish.", "The ground state's band edges weren't searched for again with spin–orbit coupling, so its gap with that may be too wide."]}, "run_times": {"this_property": ["HSE06 single point with band energies, 2 runs (36 atoms, 45 k-points, bands at 7 k-points, spin-polarised): 31 to 32 min each on 32 vCPUs (Intel Xeon).", "PBEsol+U single point, 2 runs (36 atoms, 12 k-points, spin-polarised): 77 to 91 s each on 4 vCPUs (Intel Xeon).", "PBEsol+U search for the lowest filling of the orbitals (36 atoms, 12 k-points, spin-polarised, light settings): 1.8 min on 4 vCPUs (Intel Xeon).", "r²SCAN single point with independent-particle optics, 2 runs (36 atoms, 96 k-points, spin-polarised): 2.4 min (1 k-point for the optics, 94 empty bands) and 58 min (151 empty bands, k·p interpolation between the k-points) on 16 vCPUs (Intel Xeon).", "Together these used 50 vCPU-hours."]}}